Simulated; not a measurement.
{"material": "amorphous In₆₄Ge₃₀Sn₆ oxide", "nominal_atomic_percent": {"Ge": 11.19, "In": 23.88, "O": 62.69, "Sn": 2.24}, "how_its_cells_were_made": "The learned potential PET-MAD-S 1.6 cooled 6 melts of about 100 atoms (starting temperature 3500 to 3900 K) at 77 to 86 K/ps, with its pressure corrected to DFT's, to 45% of their starting temperature, and then to 300 K in a few ps. VASP, in r²SCAN+rVV10 without spin, then relaxed each glass's atoms and volume at 0 K. Springs kept the hot anions from pairing. So fast a quench leaves more disorder than a real glass has, and the composition may really crystallise or unmix.", "cell": "Number 3 of 6. One cell's values scatter about the glass's.", "atoms_in_the_cell": {"Ge": 11, "In": 24, "O": 64, "Sn": 3}, "structure": {"method": "A learned potential's quench, last relaxed in r²SCAN+rVV10 by our DFT code.", "cubic_cell_side_angstrom": 10.889, "positions_angstrom": {"Ge": [[5.39, 1.15, 1.07], [10.63, 2.51, 7.21], [7.54, 2.29, 4.27], [9.34, 4.98, 4.1], [0.86, 10.66, 0.8], [5.84, 6.12, 0.73], [3.97, 9.2, 0.57], [4.42, 1.14, 8.14], [2.85, 2.37, 5.8], [3.04, 6.44, 1.79], [2.08, 3.25, 8.95]], "In": [[0.13, 1.87, 3.56], [5.59, 3.67, 9.55], [1.97, 5.0, 4.18], [10.14, 9.09, 8.48], [5.98, 10.2, 4.79], [5.98, 5.26, 4.23], [7.89, 3.39, 1.5], [8.55, 0.12, 2.37], [0.36, 5.78, 7.04], [7.4, 9.34, 10.65], [3.11, 8.09, 5.11], [2.88, 10.89, 3.25], [7.56, 0.44, 7.5], [7.79, 3.67, 7.01], [5.16, 8.5, 7.89], [0.08, 4.3, 0.76], [2.97, 2.94, 1.6], [2.7, 6.51, 9.54], [7.93, 7.62, 2.87], [0.34, 8.3, 3.34], [8.33, 7.9, 6.15], [9.73, 1.33, 9.94], [2.32, 9.81, 8.65], [8.26, 6.39, 9.22]], "O": [[9.02, 9.91, 6.77], [4.04, 1.26, 6.39], [2.14, 1.64, 4.39], [4.07, 7.92, 1.77], [9.87, 7.32, 2.14], [4.42, 6.5, 8.3], [3.58, 8.43, 9.97], [1.59, 3.04, 6.83], [7.31, 4.6, 8.76], [2.87, 1.6, 8.86], [6.67, 7.29, 10.63], [10.3, 8.23, 5.19], [7.15, 1.89, 5.95], [3.26, 8.73, 7.06], [7.36, 8.71, 4.52], [6.02, 4.6, 6.22], [4.14, 5.84, 0.28], [9.96, 4.15, 7.15], [0.97, 7.9, 9.38], [0.81, 8.96, 1.34], [6.5, 4.53, 0.39], [1.32, 1.07, 1.97], [5.99, 1.86, 8.48], [6.91, 0.7, 3.63], [10.88, 5.37, 4.8], [4.24, 9.57, 4.03], [0.7, 10.11, 7.37], [8.1, 6.19, 4.53], [8.96, 2.09, 3.07], [9.97, 0.17, 0.82], [1.91, 3.48, 10.78], [6.29, 6.37, 2.41], [4.6, 2.41, 0.12], [2.23, 6.1, 6.1], [9.67, 7.03, 7.63], [0.83, 10.68, 9.94], [2.85, 10.42, 1.05], [7.11, 1.42, 0.99], [3.54, 3.89, 5.23], [9.47, 2.97, 0.24], [4.39, 10.43, 8.82], [1.61, 9.61, 4.48], [4.3, 1.43, 2.46], [1.6, 6.27, 0.72], [6.04, 10.14, 6.81], [5.42, 10.26, 0.53], [7.14, 7.79, 7.93], [2.11, 7.0, 3.33], [8.63, 3.64, 5.0], [0.41, 2.4, 8.87], [9.94, 5.76, 10.53], [9.19, 8.28, 10.15], [6.59, 3.46, 3.29], [8.28, 10.68, 9.38], [4.65, 6.6, 5.17], [1.51, 5.0, 8.7], [9.31, 4.73, 2.38], [9.02, 1.92, 7.95], [10.59, 1.46, 5.73], [3.51, 4.9, 2.6], [7.66, 9.3, 1.75], [1.09, 3.65, 2.66], [3.85, 3.89, 8.32], [10.22, 10.63, 3.66]], "Sn": [[10.78, 7.47, 0.26], [4.16, 5.3, 6.73], [10.71, 10.22, 5.59]]}}, "density": {"method": "The volume that VASP's r²SCAN+rVV10 gave after the learned potential's quench.", "known_error": "It was 4% from the measured density (root mean square) in 45 oxide glasses and dense films.", "g_per_cm3": 6.35}, "thermal_conductivity": {"method": "Calculated by the harmonic theory of Allen and Feldman, in r²SCAN+rVV10 without spin, by our plane-wave PAW DFT code. That relaxed the cell's atoms again at its volume, to 0.003 eV/Å, and found its force constants by perturbation theory, at 500 eV and Γ. They were interpolated to 4×4×4 wavevectors, with the long-ranged forces of the Born charges. A mode's diffusivity sums its couplings to the others by the heat flux, and we gave that sum's delta function a Gaussian's standard deviation of 1 meV, which is four spacings of the lower half of the modes. The modes have Bose–Einstein statistics, and the structure is frozen at every temperature. Anharmonicity, the long free paths of sound waves, any electrons' heat and a film's interfaces are left out.", "known_error": "It usually reads low, and it failed its check on films. For about 55 bulk oxide glasses at room temperature, it gave a median 0.8 of the measured value, and 0.65 to 1.1 for eight in ten. About a quarter of those were measured as diffusivities, which we multiplied by our own heat capacities. For 19 oxide and nitride films the median was 0.8 too, but that range was 0.5 to 1.6, and it predicted the changes between one laboratory's films no better than assuming none. In–Zn and In–Ga–Zn oxides read 0.45 to 0.75, and no oxide of Hf or Zr could be checked. Other temperatures are nearly unchecked, and the cold values can be much lower still, as Si₃N₄'s was at 100 K.", "at_300_k_w_per_m_k": 0.755, "along_x_y_and_z_at_300_k_w_per_m_k": [0.731, 0.736, 0.799], "by_temperature_w_per_m_k": {"100 K": 0.433, "150 K": 0.565, "200 K": 0.653, "250 K": 0.713, "300 K": 0.755, "400 K": 0.807, "500 K": 0.835, "600 K": 0.852}}, "dielectric_response": {"method": "Perturbation theory in r²SCAN+rVV10 by our DFT code, on a shifted 2×2×2 mesh, with the ions' part from the harmonic modes at Γ. One soft mode can dominate that part in a cell.", "known_error": "These weren't themselves checked against measurements. In 356 oxide cells both constants were a median 2% above those of a method in VASP, whose static constant erred by about 25% against measured oxides. That one was 1.6 to 1.8 times too high for five of nine films with much La or Zr, and only 0.4 to 0.6 of the four highest measured constants, those of Nb₂O₅, SrTa₂O₆, LaLuO₃ and a bismuth borate.", "electronic_dielectric_constant": 4.15, "static_dielectric_constant": 13.9, "mean_born_charges_e": {"Ge": 3.57, "In": 3.35, "O": -2.05, "Sn": 3.94}}, "run_times": ["r²SCAN+rVV10 relaxation, perturbation theory with a field and Allen–Feldman sums in our DFT code (102 atoms): 604 s on 16 vCPUs (AMD EPYC)."]}